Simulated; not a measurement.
{"formula": "RbBiMnCl6", "space_group": "P-31c", "property": "magnetocrystalline anisotropy and orbital moments", "method": {"name": "r²SCAN with spin–orbit coupling, in the projected form, by second variation", "program": "dft", "known_error": "On insulators with first-row d³ or high-spin d⁵ ions in our tests, it missed the measured anisotropy by up to 0.35 meV per magnetic atom. On eight of those in the DFT code, second variation missed by up to 0.13 meV, which was half of that crystal's measured value, and gave the wrong sign for one with a tiny anisotropy. r²SCAN has no unique form for spins that can tilt. On 60 random magnets with small cells, in the DFT code but with older PAW data and coarser k-meshes, the spin–orbit part in its multicollinear form, which we trust less, differed from the projected form's by a median of 21%, and had the other sign for 6. In the projected form, second variation came within 10% of self-consistent runs for 56 of the 58 of those that had both."}, "notes": ["These values belong to the calculated collinear order, which may well not be the real one, and another order would have others.", "The anisotropy field is 2K/M, the magnetic hardness is √(K/μ₀M²), and the bound on the energy product is for a coercivity as large as that field.", "With so heavy an element, second variation can be a third off a self-consistent result.", "The anisotropy is for 0 K, and includes the dipolar energy. We haven't tested the orbital moments against measurements.", "The remaining notes are on the crystal's structure and ground state.", "In our tests on five chlorides and bromides, the gap in r²SCAN with a U was up to 1.5 eV too narrow.", "With spin–orbit coupling a gap in r²SCAN+U+rVV10 is usually too narrow, so it needn't be nearer the real one than the gap without.", "r²SCAN+U+rVV10 can choose the wrong magnetic order, or give one to a crystal that really has none."], "caution": "Some of these results are doubtful; see the notes after them.", "values": {"anisotropy_constant_MJ_per_m3": 0.044, "anisotropy_energy_meV_per_magnetic_atom": 0.077, "easy_axis": "c", "direction_is_clear_of_the_known_error": false, "anisotropy_field_T": 0.53, "magnetic_hardness_parameter": 1.14, "bound_on_the_energy_product_kJ_per_m3": 8, "spin_magnetisation_T": 0.21, "orbital_moments_μB": {"spins along c": {"Mn": 0.005}, "spins along [1 −1 0]": {"Mn": 0.006}}}, "structure": {"cell": {"a": 6.863, "c": 13.882}, "sites": [["Rb", "2b", 0, 0, 0], ["Bi", "2c", "1/3", "2/3", 0.25], ["Mn", "2d", "2/3", "1/3", 0.25], ["Cl", "12i", 0.0189, 0.3829, 0.6419]], "relaxed_in": "r²SCAN+U+rVV10 (U = 1.7 eV on Mn)", "starting_structure": "a calculated one from the Alexandria database"}, "ground_state": {"method": "r²SCAN+U+rVV10", "program": "dft", "energy_above_hull_meV_per_atom": 23, "magnetic_order": "ferromagnetic", "kind_of_order_is_decided_in_this_method": false}, "notes_on_the_results": {"notes": ["Spin–orbit coupling is added to the collinear state by second variation. In r²SCAN the spin moments within atomic spheres are Mn 4.47, Cl 0.03 μB. This calculation leaves out the U, so its moments and gap differ from the ground state's. Without spin–orbit coupling, and on a rough k-mesh, the gap is about 3.6 eV.", "The easy axis comes out as c. Spins at right angles to it, along [1 −1 0], cost 0.077 meV per magnetic atom more, so K = 0.044 MJ/m³. In our tests on insulators semilocal functionals have missed by as much as this K, so which direction is easiest is in some doubt.", "In meV per magnetic atom, the energy along [1 −1 0] less that along c is made of +0.082 from spin–orbit coupling in second variation and −0.005 from the dipolar fields between the atoms (without a sample's shape). Half the change in each element's spin–orbit energy is Rb +0.000, Bi +0.049, Mn +0.045, Cl −0.003. That splits what two elements cause together equally between them, and would add up to the first part if second order were exact.", "Orbital moments are means over a site's atoms, projected on orthogonalised (Löwdin) atomic orbitals, in second variation, and positive where parallel to the atom's spin.", "The dipolar part is summed over the spin density of the run without spin–orbit coupling. It leaves out each atom's field on itself, taking an atom to be all the points that lie nearest to it.", "In its projected form, r²SCAN sees the spin density only along the direction that is being tested, so a tilt of the spins away from that direction has no exchange field.", "The finest k-mesh has 256 points, with a smearing of 0.05 eV. The directions are compared by their free energies at that smearing. The PAW data and the cutoff, of 528 eV, are the defaults of the DFT code.", "The remaining notes are on the crystal's structure and ground state.", "The magnetic order is undecided, since the lowest states are too close to rank with confidence.", "The gap depends on the order: in r²SCAN+U+rVV10 and on the same k-points, another state, with opposed spins and no net moment, has a gap that is 0.05 eV wider."]}, "run_times": {"this_property": ["r²SCAN single point (18 atoms, 32 k-points, spin-polarised): 9 s on 8 vCPUs (Intel Xeon).", "NumPy and SciPy, dipolar sum over the spin density: 12 s on 8 vCPUs (Intel Xeon).", "r²SCAN single point with force-theorem magnetic anisotropy, continued from the converged state, 2 runs (18 atoms, 32 k-points, spin-polarised): 31 s and 64 s (256-point k-mesh for the non-self-consistent bands) on 8 vCPUs (Intel Xeon).", "Together these used 15 vCPU-minutes."]}}